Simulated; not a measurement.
{"film": "amorphous InGaZnO₄ of low density (4.75 g/cm³)", "defect": "an added N₂ molecule", "series": "N₂ molecules in amorphous InGaZnO₄ of low density (4.75 g/cm³), from site to site", "method": "Plane-wave PAW DFT in our DFT code, at the one k-point (¼, ¼, ¼) and at the film's own fixed lattice. r²SCAN found the structures, with the middle of a smooth cutoff at 330 eV in the searches and then at 540 eV. HSE06, DD-PBE0 and HISS are single points at those structures, at 510 eV. DD-PBE0 has 1/ε∞ = 0.337 of exact exchange, by the film's calculated ε∞, and HISS is a double range-separated hybrid. An even number of electrons was relaxed without spin, and then tested for a lower magnetic state in r²SCAN, but not in the hybrids. \"HSE06, relaxed\" is no single point, but has each structure converged again in HSE06. At each charge DFT relaxed starting structures about the site. Where a first round of those gave a form of the wanted sort, with an even number of electrons, a learned potential proposed more. The lowest form of that sort was taken, which needn't be the lowest in the cell. Where hops were searched, it then settled, step by step, into any lower minimum that it reaches with its charge kept, either over less than 0.2 eV or, if that minimum is no hop away, by a way no higher than its lowest hop. The film wasn't annealed about it. Only whole, neutral N₂ was searched. The first starts lay within about 3.5 Å of the chosen O, and were followed wherever they relaxed to. No dispersion correction was added, which would lower a molecule's energy in the film. Its turning and rattling are treated as harmonic vibrations, which is crude in a wide void. A hop moves the defect by over 1.5 Å, or changes which anions are bonded to each other. It keeps its charge all the way, and in r²SCAN has a barrier back of at least 0.15 eV. Ways on which the charge leaves for a band weren't aimed at, and don't count. A hop may only cross the void that it's in, and leaving that can take several times as much, so the lowest doesn't show how mobile it is. It starts beside its cell's widest void, so the barriers to leaving that are probably higher than those between narrower places. A hop's barrier is r²SCAN's highest saddle over the start, with no zero-point energy or correction for images. Where it has several, those within 0.1 eV of that one were tested too, and some lower ones, as where its prefactor is large. Its rate adds the waiting time over any of them that lengthens the wait by a quarter or more in some method. An untested one may still be the slowest. A rate is along that one way, and counts no time in any minimum but the start. A hop's end may fall further. A single hop may be undone, so these aren't the activation energies of diffusion. Climbing-image nudged elastic bands (NEBs) ran towards the likeliest neighbouring minima. A saddle was sought at each hump, and any that converged was relaxed down both sides, until saddles, or NEBs with no hump, joined the two ends, or a few rounds had run. The lowest hops found are given, with each sort of end in turn. Rates are from harmonic transition-state theory with quantum modes and no thermal expansion, times Skodje and Truhlar's tunnelling factor for a parabolic barrier. A prefactor is one saddle's rate divided by exp(−barrier/kT), so it includes the zero-point energy, which the barrier leaves out. Every method's rate has r²SCAN's prefactor, in which any other mode within 15 cm⁻¹ of zero counts as 15. The modes are the whole cell's, at the lower cutoff. Structures and charges are r²SCAN's. A way that was still unjoined after a few rounds of NEBs was dropped, unless those put it under every joined hop, in which case more were run. In, Ga and Zn count as bonded to O, F or N within 2.65, 2.35 and 2.5 Å, and to Cl within 0.35 more. Two anions are bonded within 2.1 Å, or 2.3 with Cl. A metal's count of O leaves out an added O₂. Its bond to O is broken or made if it passes that length by 0.15 Å on both sides.", "film's_making": "The film is modelled by 8 cubic, periodic and stoichiometric cells of 168 atoms, with no surface and no hydrogen of their own. A learned potential cooled each from a melt, at 10 K/ps from 1,900 to 700 K, in a swollen box that it then released, which left it less dense, with wider voids. r²SCAN relaxed the cells to zero pressure, though a cube keeps a shear stress of about 1 GPa, and aged them: it put a vacancy (neutral, and +2) or a proton at each O, or a hydride beside each metal atom, relaxed, undid that and relaxed again, and kept any form that was over 0.04 eV lower with no O–O or metal–metal bond. A wider search can still find lower ones. A sputtered or ALD film isn't made so, and its structure may differ.", "known_errors": "At 14 sites of seven such defects in two compositions, r²SCAN's search was repeated with about twice the starts and paths. Two, of F and Cl in an O's place, found lower starts and hadn't ended. Of the others' 14 lowest barriers, eight stayed within 0.05 eV, and six fell, by 3 to 23%, so a lower hop is often missed. Converged again in cells four times as large, in r²SCAN at the lower cutoff, 13 barriers moved by 0.06 eV (root mean square; 4% of their mean), and one of them by about 20%. Another, which moves 26 atoms, didn't converge there. At the same structures, 94 r²SCAN barriers, none of them O₂'s, differed in VASP by 0.05 eV (root mean square; 4% of their mean), and the oxide ion's by 9%. Against the RPA at the same structures, 131 barriers of F, Cl, N₂ and the oxide ion differed by 8% in r²SCAN, 4% in HSE06, 5% in DD-PBE0 and 14% in HISS (root mean squares, over their mean of 1.3 eV). These defects' prefactors weren't tested, and nor was the harmonic approximation.", "lab_check": "We know of no measured barrier or rate that is surely this defect's, so these values are unchecked.", "cell": {"atoms": "In24 Ga24 Zn24 O96", "side_Å": 13.65, "film's_density_g/cm³": 4.75}, "site": "cell 3, site 98, an O that was chosen beside its cell's widest void", "charges": [{"charge": "0", "start": {"it_is": "an N₂ molecule", "bonds": ["N–N at 1.093 Å"], "its_anions": [{"atom": "N", "its_metals_(and_how_many_O_each_has)": "none", "Bader_charge_e": 0.03}, {"atom": "N", "its_metals_(and_how_many_O_each_has)": "none", "Bader_charge_e": -0.04}]}, "search": "48 relaxations at neighbouring places, 13 NEBs and 6 saddles, some of which may be the same", "hops": [{"hop": "N₂ moves to another place", "its_move_Å": 10.57, "saddles_on_the_way": 2, "film's_change": {"furthest_move": "N by 10.63 Å", "move_over_0.5_Å": "2 N"}, "saddle": {"its_unstable_mode_moves_most": "N", "bonds": ["N–N at 1.097 Å"], "its_anions": [{"atom": "N", "its_metals_(and_how_many_O_each_has)": "none", "Bader_charge_e": 0.0}, {"atom": "N", "its_metals_(and_how_many_O_each_has)": "none", "Bader_charge_e": -0.06}], "atoms_within_3.5_Å_of_the_moving_N_xyz": "N 0.00 0.00 0.00; N 0.98 -0.43 -0.24; O -0.74 -2.06 1.21; O 1.39 2.12 0.50; Zn -0.45 -2.54 -0.65; Ga 0.95 2.36 -1.28; O -0.92 -1.47 -2.27; O 1.22 0.97 -2.49; Zn 0.55 -1.06 2.74; O -0.83 2.76 -1.25; Ga 2.71 1.09 1.30; Ga 0.39 -0.48 -3.19; O 2.37 -0.44 2.22; O -0.03 0.73 3.29", "imaginary_wavenumber_cm⁻¹": 87}, "end": {"it_is": "an N₂ molecule", "bonds": ["N–N at 1.094 Å"], "its_anions": [{"atom": "N", "its_metals_(and_how_many_O_each_has)": "none", "Bader_charge_e": -0.03}, {"atom": "N", "its_metals_(and_how_many_O_each_has)": "none", "Bader_charge_e": -0.05}]}, "end_over_the_start_eV": {"r²SCAN": 0.71, "HSE06": 0.9, "DD-PBE0": 0.87, "HISS": 0.83}, "barrier_eV": {"r²SCAN": 1.63, "HSE06": 1.87, "DD-PBE0": 1.84, "HISS": 1.82}, "barrier's_range_across_methods": {"eV": 0.24, "percent_of_their_mean": 13}, "zero-point_change_eV": 0.04, "rates": {"100 °C": {"prefactor_THz": 0.015, "log10_of_the_rate_per_second": {"r²SCAN": -11.9, "HSE06": -15.1, "DD-PBE0": -14.7, "HISS": -14.5}, "range_in_decades": 3.2}, "250 °C": {"prefactor_THz": 0.015, "log10_of_the_rate_per_second": {"r²SCAN": -5.6, "HSE06": -7.9, "DD-PBE0": -7.5, "HISS": -7.4}, "range_in_decades": 2.3}, "400 °C": {"prefactor_THz": 0.015, "log10_of_the_rate_per_second": {"r²SCAN": -2.1, "HSE06": -3.8, "DD-PBE0": -3.6, "HISS": -3.5}, "range_in_decades": 1.8}}}], "barriers_of_the_other_hops_that_were_found,_in_r²SCAN_at_the_lower_cutoff_eV": [3.99], "notes": ["It also shifts to and from a neighbouring place, over less than 0.2 eV and with too low a barrier back to count as a hop.", "At the start, relaxing in HSE06 led to another structure, with a move of 0.9 Å, so that has no value."]}], "note_on_the_runs": "A run of rough relaxations has up to four, with the time of all and the steps of the longest.", "run_times": ["rough r²SCAN relaxations of a search, in our DFT code, 12 runs (170 atoms): 670 to 4,965 s each on 4 vCPUs (AMD EPYC, Intel Xeon).", "rough r²SCAN bands, with their saddles and descents, in our DFT code, 13 runs (170 atoms): 209 to 5,838 s each on 4 vCPUs (AMD EPYC, Intel Xeon).", "r²SCAN saddle search and single point, in our DFT code (170 atoms): 938 s on 8 vCPUs (Intel Xeon).", "single points in HSE06, DD-PBE0, HISS, with the search for lower states, in our DFT code, 2 runs (170 atoms): 45 to 49 s each on one H100.", "HSE06 saddle search and single point, in our DFT code (170 atoms): 40 s on one H100.", "r²SCAN relaxation and single point, in our DFT code (170 atoms): 755 s on 8 vCPUs (Intel Xeon).", "HSE06 relaxation and single point, in our DFT code (170 atoms): 25 s on one H100.", "the whole cell's rough r²SCAN force constants, by finite differences, in our DFT code, 2 runs (170 atoms): 232 to 262 s each on one H100."]}